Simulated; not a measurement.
{"subject": "Segregation of Ni in place of Rh to the Σ3 (111)[1-10] symmetric tilt boundary of RhAl (CsCl type)", "series": ["Guests in place of Rh at the Σ3 (111)[1-10] symmetric tilt boundary of RhAl (CsCl type), in which the guest changes", "Ni in place of Rh at the grain boundaries of RhAl (CsCl type), in which the boundary changes"], "method": "Plane-wave PAW r²SCAN, at a cutoff of 480 eV, with no spin–orbit coupling, zero-point energy or entropy. The periodic cell has 112 sites and one guest for every 0.61 nm² of the boundary, 8.4 Å from its images. Its size is fixed, and its second boundary, whose atoms are held, is 12.4 Å away. The learned potential PET-MAD proposed forms at the boundary from 20 starts. r²SCAN relaxed 2 of those forms, mostly the likeliest to be lowest. The perfect crystal, in a cell of 128 sites, was searched likewise. Throughout, the perfect crystal included, the guest replaces one Rh atom. It may prefer another sort of site, which isn't compared here. A guest beside a vacancy wasn't tried, and a large one may lie lower there. Relaxations ran to 0.015 eV/Å, looser than the program's default, on 6 k-points with a Gaussian smearing of 0.25 eV. Each energy is a single point on 39 k-points, at a smearing of 0.15 eV, with a search for lower electronic states, extrapolated to no smearing. In those the program solves a few k-points and interpolates to the rest, which isn't its default, and the search's trials take a coarser mesh. The other cells' meshes are about as dense. The other methods are such single points on r²SCAN's lowest structures, scaled to their own volume of RhAl: PBEsol (360 eV, lengths × 0.9977) and RPBE (360 eV, lengths × 1.0142). Neighbours are an element's atoms up to 1.25 times as far as its nearest. A Bader charge is left out where the program warned that the basins are ill-defined. A segregation energy is a form's energy less that of the guest's lowest form in the perfect crystal, so a negative one means that the boundary binds it. Whether the guest would dissolve or precipitate isn't tested.", "known_errors": "In our tests on 6 cases in conducting compounds, twice the area moved the lowest segregation energy by 0.03 eV on average (3% of the mean size, and at most 0.05 eV), and the change in the work of separation by 0.02 eV on average (2% of the mean size, and at most 0.03 eV). Harder searches on other potentials found a form over 0.05 eV lower, in the bulk or at the boundary, in 1 of 20 random cases, and on the faces in 1 of 20. The wider cells were of NiAl, RuAl and TiN, the searches were in those, ZrN and TaN, and neither had a silicide or an antisite.", "lab_check": "Too few measurements could be compared to pass or fail our segregation energies in conducting compounds. Against the only one, a loosely measured free energy in NiAl, r²SCAN bound the guest too strongly, by 438% of the measured size.", "clean_boundary": {"method": "r²SCAN", "crystal": "CsCl type", "sigma": 3, "disorientation_deg": 60.0, "energy_J_m2": 1.667, "excess_volume_A": 0.4, "work_of_separation_J_m2": 3.26, "roomiest_hole_radius_A": 2.08, "roomiest_hole_radius_in_the_bulk_A": 1.67, "repeat_in_coincidence_cells": 1, "found_by": "A search of 989 trials on interatomic potentials, ranked by the learned PET-MAD, varied the grains' slide, the boundary's number of atoms and its repeat, at the crystal's composition. r²SCAN relaxed the lowest candidates, and this is the lowest of those that ended soundly, or the simplest that ties with it."}, "in_the_perfect_crystal": [{"form": "in place of Rh", "r²SCAN": {"site_without_the_guest": {"neighbours": "8 Al at a mean 2.58 Å and 6 Rh at a mean 2.98 Å", "Voronoi_volume_A3": 13.2}, "guest_to_neighbours_A": {"Al": [2.54, 2.54, 2.54, 2.54, 2.54, 2.54, 2.54, 2.54], "Rh": [2.97, 2.97, 2.97, 2.97, 2.97, 2.97]}, "guest_Voronoi_volume_A3": 12.8, "largest_move_of_the_host_A": 0.04, "guest_Bader_charge_e": -1.27}}], "at_the_boundary": [{"form": "in place of Rh, 1.9 Å from the plane (the tightest site)", "such_places_per_nm2": 13.02, "r²SCAN": {"site_without_the_guest": {"neighbours": "7 Al at a mean 2.54 Å and 6 Rh at a mean 3.05 Å", "Voronoi_volume_A3": 14.4}, "guest_to_neighbours_A": {"Al": [2.45, 2.51, 2.51, 2.51, 2.52, 2.52, 2.52], "Rh": [2.92, 2.92, 2.92, 3.17, 3.17, 3.17]}, "guest_Voronoi_volume_A3": 13.9, "largest_move_of_the_host_A": 0.06, "segregation_energy_eV": -0.2}}, {"form": "in place of Rh, on the plane (the roomiest site)", "such_places_per_nm2": 6.51, "r²SCAN": {"site_without_the_guest": {"neighbours": "8 Al at a mean 2.72 Å and 6 Rh at a mean 3.11 Å", "Voronoi_volume_A3": 16.2}, "guest_to_neighbours_A": {"Al": [2.7, 2.7, 2.74, 2.74, 2.74, 2.74, 2.75, 2.75], "Rh": [3.08, 3.08, 3.08, 3.08, 3.08, 3.08]}, "guest_Voronoi_volume_A3": 16.2, "largest_move_of_the_host_A": 0.03, "segregation_energy_eV": 0.14}}], "lowest_form": {"segregation_energy_eV": {"r²SCAN": -0.2, "PBEsol": -0.18, "RPBE": -0.18}, "agreement": "The methods agree on the sign. In r²SCAN, PBEsol and RPBE the boundary binds the guest. They span 0.02 eV, or 10% of the largest."}, "cohesion": {"method": "The cell is parted at a weak cut, though not the weakest, by 13 Å of vacuum, with a dipole correction, and relaxed. The change in the work of separation is the guest's energy on the faces less that in its lowest form at the boundary (Rice and Wang's measure), so a positive one strengthens it and a negative one embrittles it. This is ideal brittle parting, with no plasticity, and it matters only as far as the guest gathers there. r²SCAN relaxed 3 of the potential's forms on the faces.", "lab_check": "Too few measurements could be compared to pass or fail our changes to cohesion in conducting compounds. r²SCAN had the right sign for 0 of 2 guests that mechanical tests find to strengthen NiAl's boundaries, or for 2 of 2 with the guest left where the cut finds it. No other compound was checked.", "doubts": ["Some of these results are doubtful; see the notes after them."], "with_the_guest_in_its_lowest_form_on_or_just_under_either_face": {"form": "in place of Rh, 0.2 Å beneath the outermost plane of a face that ends in Rh", "r²SCAN": {"site_without_the_guest": {"neighbours": "4 Al at a mean 2.48 Å and 3 Rh at a mean 2.91 Å"}, "guest_to_neighbours_A": {"Al": [2.28, 2.49, 2.49, 2.49], "Rh": [2.77, 2.77, 2.78]}, "largest_move_of_the_host_A": 0.06, "guest_Bader_charge_e": -0.97, "change_in_work_function_eV": -0.04, "segregation_energy_eV": -0.74}, "change_in_work_of_separation_eV_per_guest": {"r²SCAN": -0.54, "PBEsol": -0.62, "RPBE": -0.51}, "at_this_coverage": {"r²SCAN": {"J_m2": -0.14, "percent_of_the_clean_work": -4.3}}, "agreement": "The methods agree on the sign. In r²SCAN, PBEsol and RPBE it lowers the work of this parting, which may not be the easiest. They span 0.11 eV, or 18% of the largest."}, "with_the_guest_left_where_that_cut_finds_it": "That cut misses the guest, which stays 1.6 Å under a face.", "notes_on_the_results": {"doubts": ["So its faces are metastable, and the value of a guest that disturbs them is unsure by up to about 0.3 eV."]}}, "structure": {"about": "The lowest form at the boundary, relaxed in r²SCAN, in Å, from the guest outwards. The boundary is normal to z.", "cell": [[8.425, 0.0, 0.0], [4.212, 7.296, 0.0], [0.0, 0.0, 24.867]], "atoms": "Ni 0.00 0.00 0.00; Al 0.00 0.00 -2.45; Al 0.00 -2.42 -0.66; Al -2.09 1.21 -0.66; Al 2.09 1.21 -0.66; Al 2.06 -1.19 0.81; Al -2.06 -1.19 0.81; Al 0.00 2.38 0.81; Rh -2.10 -1.21 -1.63; Rh 2.10 -1.21 -1.63; Rh 0.00 2.42 -1.63; Rh 0.00 -2.43 2.04; Rh 2.11 1.22 2.04; Rh -2.11 1.22 2.04; Rh 0.00 0.00 3.96; Al -2.11 -1.22 3.26; Al 2.12 -1.22 3.26; Al 0.00 2.44 3.26; Rh 0.00 -2.43 -3.32; Rh 2.11 1.22 -3.32; Rh -2.11 1.22 -3.32; Rh -2.11 -3.65 0.10; Rh -4.21 0.00 0.11; Al -2.11 -1.21 -4.18; Al 2.11 -1.21 -4.18; Al 0.00 2.44 -4.18; Al -2.11 -3.64 -2.44; Al 2.11 -3.64 -2.44; Al 4.21 0.00 -2.44; Al -4.21 -2.43 -0.66; Al 4.21 2.43 0.81; Rh 0.00 0.01 -5.04; Rh 4.21 2.43 -1.64; Rh -4.21 -2.43 2.04; Al 0.00 -2.43 4.75; Al 2.10 1.22 4.75; Al -2.10 1.22 4.75; Rh 4.21 0.00 3.98; Rh 2.11 3.65 3.98; Al 4.21 2.43 3.26; Rh -4.21 -2.43 -3.32; Rh 2.11 -1.21 5.71; Rh -2.11 -1.21 5.72; Rh 0.00 2.43 5.71; Al 0.00 -2.43 -5.91; Al -2.11 1.22 -5.91; Al 2.11 1.22 -5.91; Al 4.21 2.44 -4.18; Al 0.00 0.00 6.51; Rh -2.10 -3.64 -5.03; Rh 2.11 -3.64 -5.03; Rh 4.21 0.01 -5.03; Al -4.21 -2.43 4.75; Rh -2.11 -1.21 -6.72; Rh 2.11 -1.21 -6.72; Rh 0.00 2.44 -6.72; Rh -6.31 -3.65 0.10; Rh 4.21 2.43 5.71; Al -4.21 -2.43 -5.91; Al 0.00 0.01 -7.69; Al -2.11 -3.65 6.52; Al 2.11 -3.65 6.52; Al 4.21 0.00 6.52; Rh 0.00 -2.43 7.40; Rh 2.11 1.22 7.40; Rh -2.11 1.22 7.40; Rh 4.21 2.44 -6.72; Rh 6.32 3.65 3.98; Al -2.11 -1.21 8.25; Al 2.11 -1.21 8.25; Al 0.00 2.44 8.25; Al -2.11 -3.64 -7.68; Al 2.11 -3.64 -7.68; Al 4.21 0.01 -7.68; Rh 0.00 -2.42 -8.46; Rh -2.11 1.22 -8.46; Rh 2.11 1.22 -8.46; Rh -4.21 -2.43 7.40; Rh 0.00 0.01 9.11; Al -2.11 -1.21 -9.17; Al 2.11 -1.21 -9.17; Al 0.00 2.44 -9.17; Al 4.21 2.44 8.25; Rh -4.21 -2.42 -8.46; Rh -2.11 -3.64 9.11; Rh 2.11 -3.64 9.11; Rh 4.21 0.00 9.11; Al 0.00 -2.43 9.99; Al -2.11 1.22 9.99; Al 2.11 1.22 9.99; Al 4.21 2.44 -9.17; Rh 0.00 0.01 -10.39; Rh -2.11 -1.21 10.79; Rh 2.11 -1.21 10.79; Rh 0.00 2.44 10.79; Al -4.21 -2.43 9.99; Rh -2.11 -3.64 -10.39; Rh 2.11 -3.64 -10.39; Rh 4.21 0.01 -10.39; Al 0.00 0.01 11.76; Rh 4.21 2.44 10.79; Al -2.11 -1.21 -11.62; Al 2.11 -1.21 -11.62; Al 0.00 2.44 -11.62; Al -2.11 -3.64 11.76; Al 2.11 -3.64 11.76; Al 4.21 0.01 11.76; Rh 0.00 -2.42 -12.33; Rh -2.11 1.22 -12.33; Rh 2.11 1.22 -12.33; Al 4.21 2.44 -11.62; Rh -4.21 -2.42 -12.33"}, "run_times": ["relaxations with the learned potential PET-MAD, which propose the guest's sites, 3 runs (112 to 128 atoms): 31 to 69 s each on 16 vCPUs (AMD EPYC, Intel Xeon).", "r²SCAN relaxation, 8 runs (112 to 128 atoms): 91 to 764 s each on 8 vCPUs (AMD EPYC, Intel Xeon).", "r²SCAN single point, with a search for lower electronic states, in the DFT code, 6 runs (112 to 128 atoms): 231 to 822 s each on 16 vCPUs (AMD EPYC, Intel Xeon).", "PBEsol stresses of the perfect crystal, for its lattice, in the DFT code (2 atoms): 10 s on 16 vCPUs (AMD EPYC).", "PBEsol single point, with a search for lower electronic states, in the DFT code, 2 runs (128 atoms): 61 to 325 s each on 16 vCPUs (AMD EPYC, Intel Xeon).", "RPBE stresses of the perfect crystal, for its lattice, in the DFT code (2 atoms): 8 s on 16 vCPUs (AMD EPYC).", "RPBE single point, with a search for lower electronic states, in the DFT code, 2 runs (128 atoms): 130 to 170 s each on 16 vCPUs (AMD EPYC 9755, Intel Xeon).", "PBEsol single point, with a search for lower electronic states, in the DFT code, 5 runs (112 atoms): 281 to 904 s each on 8 vCPUs (AMD EPYC, Intel Xeon).", "RPBE single point, with a search for lower electronic states, in the DFT code, 5 runs (112 atoms): 295 to 1,241 s each on 8 vCPUs (AMD EPYC, Intel Xeon).", "r²SCAN relaxation, in which at least one calculation stopped for want of memory, 3 runs: 412 to 1,554 s each on 8 vCPUs (AMD EPYC, Intel Xeon).", "r²SCAN relaxation, 2 runs (112 atoms): 14 to 20 s each on one H100.", "r²SCAN relaxation (112 atoms): 287 s on 16 vCPUs (AMD EPYC).", "r²SCAN single point, with a search for lower electronic states, in the DFT code, 2 runs (112 atoms): 34 to 36 s each on one H100."]}